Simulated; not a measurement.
{"formula": "C17H22N2O2", "space_group": "P1", "property": "relaxed structure and formation energy", "method": {"name": "r²SCAN+rVV10", "program": "dft", "known_error": "On molecular and organic crystals with hydrogen in our tests, none with a Hubbard U, it put 14 formation energies 0.1 eV per atom below their measured enthalpies, and made volumes 5% too small, on average. Its competing phases and elements may have used any of our builds. Put on one zero, their energies agreed within 0.13 meV per atom in nine of ten, but about one magnetic run in fifty ended in another state."}, "notes": ["The hull is built from a list of measured and predicted phases of these elements, in the same method. Most of those were relaxed by a learned potential and then loosely by DFT, which in a few left the potential's cell as it was.", "The formation energy leaves out zero-point energy, which matters with so much hydrogen, and in our tests those of compounds rich in N–H bonds lay 0.06 to 0.19 eV per atom below their measured enthalpies.", "The cohesive energy is relative to free atoms, and not to free molecules.", "An organic compound can lie far above the hull and still keep, since its bonds change only over high barriers.", "The groups are judged by their atoms' distances, and leave out bonds to metals.", "A label such as C1 counts that element's sites, in the structure's order.", "The formation energy is relative to graphite, H₂ molecules, O₂ molecules and N₂ molecules.", "Our list of phases has no other structure of this formula, so none was compared.", "In a crystal of molecules, the gap in r²SCAN+rVV10 was typically 35 to 45% narrower than by G₀W₀ in our tests."], "structure": {"cell": {"a": 4.748, "b": 5.764, "c": 13.151, "alpha": 84.87, "beta": 84.95, "gamma": 82.47}, "sites": [["C", "1a", 0, 0, 0], ["C", "1a", 0.0586, 0.6552, 0.4002], ["C", "1a", 0.1387, 0.2751, 0.3359], ["C", "1a", 0.1982, 0.4266, 0.4059], ["C", "1a", 0.2439, 0.0154, 0.5846], ["C", "1a", 0.2024, 0.1494, 0.94], ["C", "1a", 0.2728, 0.3503, 0.9791], ["C", "1a", 0.3243, 0.0944, 0.8434], ["C", "1a", 0.4139, 0.3566, 0.484], ["C", "1a", 0.4609, 0.4882, 0.9237], ["C", "1a", 0.5182, 0.2295, 0.7886], ["C", "1a", 0.5956, 0.6608, 0.1783], ["C", "1a", 0.5901, 0.4279, 0.8285], ["C", "1a", 0.8065, 0.5809, 0.2565], ["C", "1a", 0.8112, 0.5725, 0.7774], ["C", "1a", 0.866, 0.7311, 0.3269], ["C", "1a", 0.9459, 0.3514, 0.2626], ["H", "1a", 0.084, 0.924, 0.0722], ["H", "1a", -0.0382, 0.8556, 0.9569], ["H", "1a", 0.1028, 0.7761, 0.4537], ["H", "1a", 0.2432, 0.0959, 0.3394], ["H", "1a", 0.1789, 0.4, 0.0536], ["H", "1a", 0.2675, 0.9439, 0.8092], ["H", "1a", 0.3605, 0.4687, 0.5475], ["H", "1a", 0.3922, 0.5937, 0.2008], ["H", "1a", 0.5089, 0.6458, 0.9544], ["H", "1a", 0.6525, 0.0451, 0.5328], ["H", "1a", 0.6231, 0.3946, 0.4501], ["H", "1a", 0.6156, 0.1758, 0.7152], ["H", "1a", 0.5546, 0.8521, 0.1691], ["H", "1a", 0.6731, 0.5968, 0.104], ["H", "1a", 0.6514, 0.6634, 0.6358], ["H", "1a", 0.7582, 0.9093, 0.3254], ["H", "1a", 0.7618, 0.7541, 0.797], ["H", "1a", 0.7948, 0.1028, 1.0189], ["H", "1a", 0.8949, 0.4132, 0.6371], ["H", "1a", 0.9018, 0.2301, 0.209], ["H", "1a", 1.0099, 0.6775, 0.6409], ["H", "1a", 1.0202, 0.506, 0.804], ["O", "1a", 0.3129, 0.8109, 0.6286], ["O", "1a", 0.9968, 0.1264, 0.5948], ["N", "1a", 0.4487, 0.1101, 0.52], ["N", "1a", 0.8408, 0.5789, 0.664]], "relaxed_in": "r²SCAN+rVV10", "before_relaxation": {"source": "a measured one from the Crystallography Open Database", "space_group": "P1", "cell": {"a": 4.829, "b": 5.843, "c": 13.61, "alpha": 83.39, "beta": 86.16, "gamma": 82.63}, "sites": [["C", "1a", 0, 0, 0], ["C", "1a", 0.0054, 0.668, 0.4043], ["C", "1a", 0.0966, 0.2981, 0.3443], ["C", "1a", 0.146, 0.4469, 0.4123], ["C", "1a", 0.1905, 0.0367, 0.5913], ["C", "1a", 0.1988, 0.1498, 0.9409], ["C", "1a", 0.2793, 0.3393, 0.9791], ["C", "1a", 0.3044, 0.1038, 0.8473], ["C", "1a", 0.358, 0.3756, 0.4902], ["C", "1a", 0.4629, 0.4764, 0.9256], ["C", "1a", 0.4905, 0.2395, 0.7937], ["C", "1a", 0.5523, 0.6773, 0.1861], ["C", "1a", 0.5719, 0.4283, 0.8321], ["C", "1a", 0.7633, 0.598, 0.264], ["C", "1a", 0.7835, 0.576, 0.7808], ["C", "1a", 0.8161, 0.7421, 0.3321], ["C", "1a", 0.906, 0.3744, 0.2713], ["H", "1a", 0.0251, 0.9994, 0.0694], ["H", "1a", 0.0377, 0.8443, 0.9822], ["H", "1a", 0.0386, 0.77, 0.4486], ["H", "1a", 0.1903, 0.1483, 0.3474], ["H", "1a", 0.2092, 0.3751, 0.0415], ["H", "1a", 0.2497, 0.9795, 0.8196], ["H", "1a", 0.3067, 0.4679, 0.545], ["H", "1a", 0.3678, 0.6586, 0.2142], ["H", "1a", 0.5141, 0.6028, 0.9527], ["H", "1a", 0.5361, 0.0459, 0.512], ["H", "1a", 0.5387, 0.4135, 0.4623], ["H", "1a", 0.561, 0.2031, 0.7313], ["H", "1a", 0.5623, 0.8378, 0.1632], ["H", "1a", 0.5931, 0.5858, 0.1315], ["H", "1a", 0.6228, 0.6633, 0.6504], ["H", "1a", 0.7226, 0.892, 0.3294], ["H", "1a", 0.7452, 0.7298, 0.8025], ["H", "1a", 0.811, 0.0611, 0.9859], ["H", "1a", 0.8292, 0.4597, 0.6496], ["H", "1a", 0.8734, 0.2735, 0.2265], ["H", "1a", 0.9192, 0.6883, 0.6463], ["H", "1a", 0.9677, 0.5103, 0.8017], ["O", "1a", 0.2549, 0.8327, 0.6327], ["O", "1a", 0.9539, 0.1507, 0.6019], ["N", "1a", 0.3876, 0.1332, 0.529], ["N", "1a", 0.7893, 0.5994, 0.6707]]}}, "values": {"formation_energy_eV_per_atom": -0.204, "energy_above_hull_meV_per_atom": 105, "cohesive_energy_eV_per_atom": 4.8, "band_gap_eV": 3.61, "gap_is_direct": false, "least_direct_gap_eV": 4.02, "density_g_per_cm3": 1.34, "volume_Å3_per_atom": 8.24, "magnetic_order": "none", "covalent_groups_of_non_metals_per_formula_unit": {"C8H12N": 1, "C9H10NO2": 1}, "dimensions_of_bonding": 0, "is_polar": true, "nearest_neighbours_Å": {"H–N": 1.01, "C–H": 1.08, "C–O": 1.26, "C–C": 1.39}, "neighbours": {"C1 and C12": "3 H at 1.09 to 1.10 Å and 1 C at 1.50 Å", "C2, C3, C7, C8, C10, C11, C16 and C17": "1 H at 1.08 to 1.09 Å and 2 C at 1.39 to 1.40 Å (C–C–C 120 to 121°)", "C4, C6, C13 and C14": "3 C at 1.39 to 1.51 Å", "C5": "2 O at 1.26 and 1.28 Å and 1 N at 1.37 Å", "C9 and C15": "2 H at 1.09 Å (106 to 107° apart), 1 N at 1.45 to 1.48 Å and 1 C at 1.50 to 1.51 Å (N–C–C 115°)", "H1, H2, H3, H4, H5, H6, H7, H8, H9, H11, H12, H13, H14, H16, H17, H18, H20 and H22": "1 C at 1.08 to 1.10 Å", "H10": "1 N at 1.01 Å, facing 1 O at 2.02 Å (N–H···O 141°)", "H15 and H21": "1 N at 1.05 Å, facing 1 O at 1.71 to 1.72 Å (N–H···O 162 to 167°)", "H19": "1 N at 1.04 Å, facing 1 O at 1.78 Å (N–H···O 178°)", "O1 and O2": "1 C at 1.26 to 1.28 Å", "N1": "1 H at 1.01 Å and 2 C at 1.37 and 1.45 Å (C–N–C 121°)", "N2": "3 H (1 at 1.04 and 2 at 1.05 Å) and 1 C at 1.48 Å"}, "lowest_mixture_of_other_formulas": [{"formula": "CH4", "space_group": "I-43m", "share_of_atoms": 0.349, "formation_energy_eV_per_atom": -0.258, "structure_is_from": "the Materials Project"}, {"formula": "NH3·H2O", "space_group": "Pbca", "share_of_atoms": 0.326, "formation_energy_eV_per_atom": -0.675}, {"formula": "C", "share_of_atoms": 0.326}], "energy_above_that_mixture_meV_per_atom": 105}, "measured": ["Measured at 293 K: a = 4.829 Å, b = 5.843 Å, c = 13.610 Å, α = 83.39°, β = 86.16° and γ = 82.63° (Acta Crystallographica C, 1996; COD 2004810). The relaxed volume is 6.2% smaller. In the measured cell, the relaxed fractional coordinates put every atom but H within 0.24 Å of its measured place, and every H within 0.66 Å. A measured place of H is often rough, above all where it was found with X-rays, which hardly see H and put it too near the atom that it is bonded to.", "Measured: volume 8.79 Å³/atom (293 K, diffraction)."], "notes_on_the_results": {"notes": ["DFT reaches this structure both by itself and after a learned potential has taken the relaxation's first steps. No distortion of lower symmetry was looked for, except any that an order of spins or orbitals brings, so the crystal may be unstable against one.", "Its volume ends 6% smaller than in the measured structure from which it began. The calculation leaves out thermal and zero-point expansion.", "The strongest bonds, judged by their lengths, form separate C₉H₁₀O₂N and C₈H₁₂N groups, and the shortest contact between those is H–O at 1.71 Å. Between atoms other than H it is O–N at 2.74 Å.", "No moments survive from a start with parallel spins.", "The band gap is indirect, from the zone-boundary point k = (0.5, 0, 0) to the zone-boundary point k = (0, 0.5, 0.5). The least direct gap lies at the zone-boundary point k = (0.5, 0, 0). Here k is in the reciprocal axes of the conventional cell."]}, "run_times": {"relaxation_and_ground_state": ["The learned potential PET-MAD, first guess at the structure, which DFT may not use (43 atoms): 93 s on 4 vCPUs (AMD EPYC).", "r²SCAN+rVV10 single point, 2 runs (43 atoms, 32 k-points, spin-polarised): 16 s each on 16 vCPUs (AMD EPYC).", "r²SCAN+rVV10 relaxation, 5 runs (43 atoms): from 13 s (32 k-points, 2 steps) to 32 s (32 k-points, 12 steps) on 16 vCPUs (AMD EPYC), summing to 1.8 min.", "r²SCAN+rVV10 single point with band energies, 2 runs (43 atoms, 32 k-points): 14 s (bands at 30 k-points) and 25 s (bands at 103 k-points) on 16 vCPUs (AMD EPYC).", "Together these used 53 vCPU-minutes."]}}